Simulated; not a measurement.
{"formula": "Sr2MgS3", "space_group": "P-3m1", "property": "spin–orbit splittings at the band edges", "method": {"name": "r²SCAN with spin–orbit coupling", "program": "dft", "known_error": "In our tests on 11 semiconductors with no atom heavier than tellurium, r²SCAN's split-off energies were typically 5% under the measured ones (in Carrier and Wei, arXiv:cond-mat/0403409), while its gaps are usually too narrow, and its spin splittings have had only one test against measurement (Sakano et al., arXiv:1205.3005)."}, "notes": ["The bands, and so the gap, were made self-consistent with spin–orbit coupling, with no atom moved.", "The crystal has an inversion, which with time reversal keeps every level twofold, so no band's spins are split.", "The remaining notes are on the crystal's structure and ground state.", "The gap in r²SCAN is typically 20 to 30% too narrow, by our tests."], "structure": {"cell": {"a": 4.078, "c": 10.008}, "sites": [["Sr", "2d", "1/3", "2/3", 0.3197], ["Mg", "1a", 0, 0, 0], ["S", "1b", 0, 0, 0.5], ["S", "2d", "1/3", "2/3", 0.8612]], "relaxed_in": "r²SCAN", "starting_structure": "a calculated one from the Open Quantum Materials Database"}, "values": {"r²SCAN_gap_without_the_coupling_eV": 2.93, "r²SCAN_gap_with_the_coupling_eV": 2.92, "valence_top_at": "Γ", "conduction_bottom_at": "M", "valence_split_off_energy_eV": 0.097, "valence_spin_splitting_meV": 0, "valence_spin_splitting_coefficient_α_eV_Å": 0, "conduction_spin_splitting_meV": 0, "conduction_spin_splitting_coefficient_α_eV_Å": 0}, "ground_state": {"method": "r²SCAN", "program": "dft", "energy_above_hull_meV_per_atom": 71, "magnetic_order": "none"}, "notes_on_the_results": {"notes": ["Without the coupling, the valence edge at Γ has three levels within 185 meV. With it, the second pair of levels there lies 163 meV lower than the first, and the third 237 meV lower. That fits one threefold level which the crystal field has split, with a split-off energy of 97 meV, though the levels' orbitals weren't examined.", "Without the coupling, the conduction edge isn't a threefold level that lies clear of the other bands, so it gets no split-off energy."]}, "run_times": {"this_property": ["r²SCAN+SOC single point with band energies (6 atoms, 72 k-points, with a search for the band edges over many further k-points): 4 s on 16 vCPUs (AMD EPYC)."]}}